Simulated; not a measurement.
{"formula": "K4Na3AgCl8", "space_group": "R-3m", "property": "effective masses", "method": {"name": "r²SCAN+rVV10 without spin–orbit coupling or phonons, as the bare bands' conductivity masses, averaged over each edge's carriers at 300 K", "program": "The DFT code and BoltzTraP2 26.3.1", "known_error": "We have no test on bands as narrow as its holes', whose masses depend strongly on the functional, and whose real carriers often hop as small polarons, while in our tests the electrons' masses of 12 semiconductors were 8% off HSE06's."}, "notes": ["A carrier's mass is the harmonic mean over directions.", "The distance to the next band is the least at one k-point, among the states within 0.1 eV of the edge.", "Spin–orbit coupling splits a degenerate valence top, and can make the holes' density-of-states mass lighter.", "The calculated cell is nearly 4 copies of a smaller one. That folds the bands, so the next band can be the same one, brought from another wavevector.", "The remaining notes are on the crystal's structure and ground state.", "r²SCAN+rVV10 puts Cu's and Ag's filled d levels too high, so such a compound's gap is typically 1 to 2 eV too narrow, and can close."], "values": {"electron_mass_mₑ": 0.45, "electron_masses_by_direction_mₑ": {"in the ab plane": 0.45, "along c": 0.47}, "electron_density_of_states_mass_mₑ": 0.45, "effective_density_of_conduction_states_at_300_K_per_cm3": 7.5e+18, "distance_to_the_next_conduction_band_eV": 1.84, "hole_mass_mₑ": 11, "hole_masses_by_direction_mₑ": {"in the ab plane": 9.1, "along c": 21}, "hole_density_of_states_mass_mₑ": 18, "effective_density_of_valence_states_at_300_K_per_cm3": 1.9e+21, "distance_to_the_next_valence_band_eV": 0.0}, "structure": {"cell": {"a": 8.284, "c": 20.545}, "sites": [["K", "3a", 0, 0, 0], ["K", "9e", 0.5, 0, 0], ["Na", "9d", 0.5, 0, 0.5], ["Ag", "3b", 0, 0, 0.5], ["Cl", "6c", 0, 0, 0.2405], ["Cl", "18h", 0.1662, 0.8338, 0.5733]], "relaxed_in": "r²SCAN+rVV10", "starting_structure": "a calculated one from the Alexandria database"}, "ground_state": {"method": "r²SCAN+rVV10", "program": "dft", "energy_above_hull_meV_per_atom": 23, "magnetic_order": "none"}, "notes_on_the_results": {"notes": ["Two bands meet at the valence top, to within 5 meV.", "The remaining notes are on the crystal's structure and ground state.", "The crystal's relaxation began in space group C2/m with 16 atoms in the primitive cell, and ended within 0.03 Å of the higher symmetry of space group R-3m."]}, "run_times": {"this_property": ["r²SCAN+rVV10 single point with band energies, 6 runs (16 atoms, 3×3×3 k-mesh): from 7 s (bands at 39 k-points) to 25 s (bands at 260 k-points) on 16 vCPUs (Intel Xeon), summing to 96 s.", "BoltzTraP2, band interpolation and Boltzmann transport (16 atoms, 3 bands, 575 irreducible k-points): 13 s on 4 vCPUs (AMD EPYC).", "Together these used 26 vCPU-minutes."]}}